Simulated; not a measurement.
{"property": "migration barrier of a dopant or an impurity", "host": "ZrN", "host_structure": "rock-salt", "guest": "Ti", "defect": "Ti on a site of Zr, paired with a vacancy of Zr", "definition": "The highest point of the lowest path that was found on which the guest can travel without end in at least one direction, counted from the defect's lowest form (a form is a relaxed local minimum). As for diffusion in equilibrium, the path needn't pass through that form, though a guest that starts there has to get out of it first. Only paths on which the vacancy stays within 4.6 Å of the guest's site count, so the path has any way that the vacancy needs round the guest as well as their exchange. At most one host atom may be on a site of another element, and it has to stay near the guest. It leaves out the energy to form the vacancy.", "method": "Plane-wave PAW DFT in our DFT code, on the host's r²SCAN lattice, with the supercell fixed and all atoms free. Forms were relaxed from many starts and joined by climbing-image elastic bands, in r²SCAN at 420 eV, in 128 sites with 2×2×2 k-points. In all it took 9 relaxations and 12 bands in r²SCAN. r²SCAN's barrier is from single points on the deciding structures, at 520 eV with 4×4×4 k-points. It has no spin polarisation. There is no zero-point, thermal, spin–orbit or added dispersion term.", "known_errors": "r²SCAN missed 10 measured activation energies of solutes in Cu and Al by 0.23 eV on average (at worst 0.56 too low). No other host was checked. The search can miss a lower form or path. A second one, with other random starts and twice the effort, moved 3 of 97 barriers by over 0.1 eV. VASP, on the same structures, came within 0.02 eV of 18 r²SCAN barriers of closed-shell defects in hosts with a gap, on average, and 0.11 at worst.", "doubts": ["Some of these results are doubtful; see the notes after them."], "migration_barrier_eV": {"r2SCAN": 3.95}, "r2SCAN_barrier_is_for_travel": "in all three dimensions", "highest_hop_in_which_the_guest_moves": {"top_over_the_lowest_form_eV": {"r2SCAN": 3.43}, "top_over_its_own_lower_end_in_r2SCAN_as_relaxed_eV": 3.3}, "directions": {"about": "These are r²SCAN's as relaxed, and those by extent count from form A. Directions and planes are in the conventional cell, and stand for their equivalents, which together may span more dimensions than one path does. All but the lowest had a lighter search, and so are upper bounds.", "r2SCAN_barriers_by_extent_of_travel_eV": {"in all three dimensions": 4.0}}, "path": {"about": "Structures and energies here are r²SCAN's as relaxed, before the final single points, and energies count from form A. A letter stands for all of a form's copies by symmetry, and a hop may be taken either way. Up to five of the lowest forms are listed, with those on the path. Other atoms than those named may lie well off their sites.", "forms": {"A": {"r2SCAN_energy_eV": 0.0, "is": "Ti on a site of Zr, with a site of Zr empty 4.6 Å from its own. Nearest to the guest are 6 N at 2.19 to 2.25 Å."}, "B": {"r2SCAN_energy_eV": 0.2, "is": "Ti on a site of Zr, with a site of Zr empty 3.2 Å from its own. Nearest to the guest are 6 N at 2.17 to 2.31 Å."}}, "hops": [{"hop": 1, "between": ["B", "B"], "largest_moves": "Zr by 3.0 Å", "r2SCAN_energies_along_it_eV": [0.2, 0.78, 2.37, 3.76, 4.0, 3.76, 2.37, 0.78, 0.2], "is_the_highest": true}, {"hop": 2, "between": ["B", "B"], "largest_moves": "Ti by 3.0 Å", "r2SCAN_energies_along_it_eV": [0.2, 0.61, 1.86, 3.15, 3.5, 3.25, 1.9, 0.61, 0.2]}], "a_sequence_of_hops_that_repeats": [1, 2], "at_the_highest_saddle": "Nearest to the guest are 3 N at 2.05 to 2.12 Å and 2 N at 2.34 Å.", "r2SCAN_top_of_the_lowest_path_found_that_passes_through_A_as_relaxed_eV": 4.52}, "r2SCAN_as_relaxed_by_sites_in_the_supercell_eV": {"128": 4.0}, "structures": {"about": "The cells are the host's r²SCAN ones. The atoms are those within 4.5 Å of the guest, in Å from it, as r²SCAN relaxed them. The saddle needn't lie beside the lowest form.", "space_group": "Fm-3m (225)", "conventional_cell_ang": [[4.586, 0.0, 0.0], [0.0, 4.586, 0.0], [0.0, 0.0, 4.586]], "supercell_ang": [[0.0, 9.172, 9.172], [9.172, 0.0, 9.172], [9.172, 9.172, 0.0]], "lowest_form": ["Ti 0.00 0.00 0.00", "N 0.01 0.01 -2.19", "N 0.00 0.00 2.20", "N 0.00 -2.24 0.08", "N -2.24 0.01 0.08", "N 2.25 0.00 0.08", "N 0.00 2.25 0.08", "Zr 0.00 -2.27 -2.20", "Zr -2.27 0.00 -2.20", "Zr 0.00 2.28 -2.20", "Zr 2.28 0.00 -2.20", "Zr -2.26 -2.26 0.07", "Zr 2.27 -2.26 0.07", "Zr -2.26 2.27 0.07", "Zr 2.27 2.27 0.07", "Zr 0.00 -2.22 2.39", "Zr -2.22 0.00 2.39", "Zr 0.00 2.23 2.39", "Zr 2.23 0.01 2.39", "N -2.29 -2.29 -2.22", "N 2.30 -2.29 -2.22", "N -2.29 2.30 -2.22", "N 2.29 2.30 -2.22", "N -2.28 -2.28 2.36", "N 2.29 -2.28 2.36", "N -2.28 2.29 2.36", "N 2.29 2.29 2.36"], "highest_saddle": ["Ti 0.00 0.00 0.00", "N -2.04 0.15 0.15", "N 0.28 0.13 -2.10", "N 0.28 -2.10 0.13", "N 0.33 2.31 0.24", "N 0.33 0.24 2.31", "Zr 2.02 1.23 1.24", "N 2.74 -0.08 -0.08", "Zr -2.01 0.15 -2.15", "Zr -2.01 -2.15 0.15", "Zr 0.29 -2.14 -2.14", "Zr -1.99 2.44 0.16", "Zr -1.99 0.16 2.44", "Zr 0.34 2.41 -2.07", "Zr 0.34 -2.07 2.41", "Zr 2.59 0.18 -2.18", "Zr 2.59 -2.18 0.18", "N -2.03 -2.14 -2.14", "Zr 0.12 2.59 2.59", "N -1.99 2.44 -2.13", "N -1.99 -2.13 2.44", "N 2.58 -2.15 -2.15", "N -2.07 2.45 2.45", "N 2.58 -2.21 2.44", "N 2.58 2.44 -2.21", "Zr -4.27 0.16 0.16", "Zr 0.28 0.16 -4.41", "Zr 0.28 -4.41 0.16"]}, "notes_on_the_results": {"doubts": ["The lowest form has the vacancy as far from the guest as the definition allows, so they may repel, and be kept together only by the definition. r²SCAN's barrier counts from a separation of 4.6 Å, and leaves out any work to bring the vacancy there."]}, "warnings_in_any_run_including_those_set_aside": {"cutoff_below_recommended": "The cutoff of 420 eV is below the recommended 500 eV.", "changed_orbitals": "An atom's p, d or f electrons moved to other orbitals or atoms between two SCF runs."}, "run_times": ["a stretch of the search, which is many r²SCAN relaxations and elastic bands, in our DFT code, 3 runs (127 atoms): 1,364 to 6,232 s each on 16 vCPUs (AMD EPYC, Intel Xeon).", "r²SCAN single point, at the higher cutoff and on the finer mesh, in our DFT code, 4 runs (127 atoms): 365 to 396 s each on 16 vCPUs (AMD EPYC)."]}